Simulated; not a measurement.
{"formula": "V7W6", "space_group": "R-3m", "property": "orbital make-up of the electronic states", "method": {"name": "r²SCAN, with Löwdin's projections of the states", "program": "our DFT code", "known_error": "In our tests on 61 crystals, our DFT code and VASP agreed within 0.05 eV on a centre and 1 point on a share nine times in ten, but another choice of orbitals often changes a share by 10 to 60% of itself, and typically moves a centre by 0.1 eV, or by 0.3 for an early metal's d and 0.7 for a metal's p."}, "notes": ["Our DFT code projects the states on free atoms' orbitals, made orthogonal by Löwdin's method, and our own script averages over energy, so counts and shares are approximate.", "A shell's centre is the mean energy of the middle 80% of its filled states, over all its element's atoms, and its marks are the means around their 10% and 90% points. Its count includes its share of the bonds, so a formally empty shell has one too.", "Energies are from the Fermi level, and states are counted down to −17 eV. A shell may have gaps between its marks, so its centre is a mean and needn't be a level. Weight in a distant band can pull a mark far out, and the centre too.", "Densities of states are of both spins, and are converged to about 5%, except beside narrow peaks and in dips. Those at the Fermi level are averaged over about 0.1 eV, so beside a steep edge they take in its tail.", "The rest of the states lies in shells that aren't named, such as most elements' outer s, or in no orbital, as between the atoms. Most metals' empty p shells aren't projected on, so their neighbours' counts and shares take in part of that weight.", "These states are calculated without spin–orbit coupling, which would split W 5d."], "structure": {"cell": {"a": 4.926, "c": 26.896}, "sites": [["V", "3a", 0, 0, 0], ["V", "18h", 0.1647, 0.8353, 0.7419], ["W", "6c", 0, 0, 0.1676], ["W", "6c", 0, 0, 0.3514], ["W", "6c", 0, 0, 0.4537]], "relaxed_in": "r²SCAN", "starting_structure": "a calculated one from the Open Quantum Materials Database"}, "values": {"filled_shells": {"V 3d": {"electrons_per_atom": 4.0, "centre_eV": -1.84, "lower_mark_eV": -3.9, "upper_mark_eV": -0.5}, "W 5d": {"electrons_per_atom": 4.9, "centre_eV": -2.49, "lower_mark_eV": -4.4, "upper_mark_eV": -0.9}}, "states_at_the_fermi_level_per_eV_per_atom": 0.68, "mean_states_per_eV_per_atom_in_ranges_from_the_fermi_level": {"−1.5 to 0 eV": 1.08, "−0.3 to 0 eV": 0.8, "0 to 0.3 eV": 0.79, "0 to 1.5 eV": 0.92}, "shares_at_the_fermi_level_percent": {"V 3d": 57, "W 5d": 33, "the rest": 10}, "states_at_the_fermi_level_per_eV_per_atom_of_its_element": {"V 3d": 0.72, "W 5d": 0.49}}, "ground_state": {"method": "r²SCAN", "program": "our DFT code", "energy_above_hull_meV_per_atom": 98, "magnetic_order": "none"}, "notes_on_the_results": {"notes": ["Within 1.5 eV of the Fermi level the density of states, per eV and atom and averaged over about 0.1 eV, is highest (1.61) at −1.35 eV. It stays above half of that from −2.78 to −0.63 eV, which reaches beyond those 1.5 eV. Within 1.5 eV of the Fermi level it is lowest (0.63) at −0.50 eV."]}, "run_times": {"this_property": ["Our DFT code, r²SCAN single point with density of states (13 atoms, 9×9×9 k-mesh, 16×16×16 k-mesh for the density of states): 30 s on 16 vCPUs (AMD EPYC)."]}}